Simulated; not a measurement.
{"molecule": "Ru(allyl)Cl(CO)", "what": "How (allyl)(carbonyl)chlororuthenium ionises, takes up an electron and breaks into ions, in the gas", "formula": "C4H5ClORu", "ligands": {"allyl": "allyl", "CO": "carbonyl"}, "about": "Each species is calculated as one molecule in vacuum, in its lowest form found. Molecules are chosen to fill series, and some have never been made.", "series": ["The ions of Ru(allyl)(CO)X, in the gas", "The ions of Ru(allyl)Cl(CO)ₙ, in the gas", "Ions by the loss of allyl from Ru(allyl)(CO)X, in the gas", "Ions by the loss of allyl from Ru(allyl)Cl(CO)ₙ, in the gas", "Ions by the loss of X from Ru(allyl)(CO)X, in the gas", "Ions by the loss of Cl from Ru(allyl)Cl(CO)ₙ, in the gas", "Ions by the loss of CO from Ru(allyl)(CO)X, in the gas", "Ions by the loss of CO from Ru(allyl)Cl(CO)ₙ, in the gas"], "method": {"program": "PySCF 2.15.1, with density fitting. Our own code converges most of its orbitals, by direct minimisation, moves the atoms, and does some of its sums in a faster order.", "structures": "Relaxed in ωB97X-D3(BJ) and def2-TZVP (def2-SVP on C and H past 12 atoms), with core potentials beyond Kr, and with diffuse s and p functions for an anion. Differences of its forces gave the harmonic vibrations. Hirshfeld's charges and spins rest on spherical, spin-restricted Hartree–Fock atoms in their ground configurations, with fractional fillings.", "search": "A neutral's shapes, conformers and spins were searched with the learned potential OrbMol-v2, and then with DFT. Each ion was relaxed in its likely spins, first in def2-SVP, from the neutral's structure, from forms that the potential proposed and, with up to 8 atoms, from stretched and bent ones. It's the lowest form that any start reached, even if its bonds changed. Other isomers weren't searched for, and may lie lower.", "energies": "Differences of single points on those structures, with all electrons and scalar relativity (X2C), in x2c-TZVPPall with diffuse s, p and d functions (on H, x2c-TZVPall with a diffuse s). Each electronic state is the lowest found in ωB97X-D3(BJ), and the other methods start from it. Open shells are unrestricted, and so is a singlet where that was found to lower it. The main method is ωB97M-V, whose VV10 term is added after convergence, and B2GP-PLYP is a double hybrid. Each species has the spin that is lowest in ωB97M-V, unless all three other functionals put another lower. PBE0, and r²SCAN more so, tend to spread a hole or an extra electron too widely, which makes such ions too stable. An anion counts only if it holds its electron, in ωB97M-V and at its own structure, since the energy of one that doesn't depends on the basis.", "CCSD(T)": "On BHandHLYP's determinant of the same state, in x2c-QZVPPall with diffuse s to f functions (on H, x2c-TZVPPall with diffuse s and p). The empty orbitals are cut to the natural ones with fillings over about 10⁻⁴, and MP2 adds the rest. The valence is correlated, with the outer core of groups 1 to 12 and the filled d shell of groups 13 and 14. It isn't extrapolated to a complete basis.", "shared_terms": "Every method's value includes the same spin–orbit shift, from two-component X2C with Boettger's screening, in a split-valence basis, with 30% exact and 70% non-collinear Slater exchange, whose spin part is scaled where a transition metal's spin would otherwise change. In tests that scaling itself lowered a state by up to 0.14 eV (2% of an ionisation energy), and which states had it isn't recorded. The shift can also miss much of a degenerate level's lowering, which matters most in small radicals of heavy metals. Adiabatic values and thresholds are for 0 K, with the same unscaled zero-point energies. Vertical ones have none. An affinity is positive where the anion lies below the neutral.", "neutrals_whose_search_was_refined_in_PBE0-D3(BJ)_in_dft": ["allyl", "Ru(allyl)(CO)", "CO"]}, "checks_against_measurements": ["On 24 measured vertical ionisation energies of transition metals' compounds (d⁰ and d¹⁰ halides and oxides, metallocenes and two carbonyls), ωB97M-V is off by a mean of 0.22 eV (2.3%), which passes the limit of 5% that was set beforehand, as do its trends. It had no case like this one, so this counts as unchecked.", "On 23 measured adiabatic ionisation energies of transition metals' compounds (small oxides, carbonyls, Cp compounds and three monofluorides), ωB97M-V is off by a mean of 0.22 eV (2.9%), which passes the limit of 5% that was set beforehand, as do its trends. It had no case like this one, so this counts as unchecked.", "On 36 measured adiabatic electron affinities of transition metals' compounds (mostly oxides and carbonyls, with only two halides), ωB97M-V is off by a mean of 0.20 eV (9.8%), which passes the limit of 12% that was set beforehand, as do its trends. It had no case like this one, so this counts as unchecked.", "On 14 measured vertical detachment energies (two thirds of them of metal halides' closed-shell anions), ωB97M-V is off by a mean of 0.13 eV (2.7%), but that is too few to judge. It gave no value for 1 more. Its mean signed error is -2.0%, and its largest is 0.22 eV. Its differences between related molecules are 17% off, and 5 of the 5 that are clearly not zero have the right sign. The other methods' mean errors are PBE0-D3(BJ) 11.1% on 14, r²SCAN-D4 15.0% on 14, B2GP-PLYP-D3(BJ) 5.4% on 14, CCSD(T) 1.2% on 14.", "On 16 measured thresholds of dissociative ionisation (of halomethanes, three hydrides and three carbonyls), ωB97M-V is off by a mean of 0.25 eV (2.1%), which passes the limit of 3% that was set beforehand, as do its trends. It had no case like this one, so this counts as unchecked.", "Vertical affinities and the other thresholds have no check of their own."], "check_of_the_search": "120 of these molecules, of up to 25 atoms, were drawn at random and calculated again from other starts, with twice the search. Of 63 main-group ones, 59 kept their ionisation energies and adiabatic affinity within 0.05 eV (about 0.5% of an ionisation energy), and in 1 a value changed by over 0.2 eV or only one search found the ion. Of 57 with a transition metal, 54 kept their ionisation energies and adiabatic affinity within 0.05 eV (about 0.5% of an ionisation energy), and in none a value changed by over 0.2 eV or only one search found the ion.", "check_in_a_second_code": "Psi4 1.11 repeated ωB97M-V's single points for 56 small molecules drawn at random, from its own first guess and with no search for the electronic state. Of 99 adiabatic ionisation energies and affinities, 88 agree within 0.02 eV (about 0.2% of an ionisation energy, or 1% of an affinity), and 9 differ by over 0.1 eV. In 8 of those Psi4's total energies are the higher, as they would be if it stopped in a higher state. The median difference is 0.3 meV. ", "doubts": ["Some of these results are doubtful; see the notes after them."], "ionisation": {"vertical_ionisation_energy": {"eV": {"ωB97M-V": 8.52, "PBE0-D3(BJ)": 8.46, "r²SCAN-D4": 8.43, "B2GP-PLYP-D3(BJ)": 8.69, "CCSD(T)": 8.68}, "agreement": "They agree on its sign, and span 0.26 eV (3% of ωB97M-V's).", "of_which_eV": {"spin–orbit": 0.0}}, "adiabatic_ionisation_energy": {"eV": {"ωB97M-V": 8.19, "PBE0-D3(BJ)": 8.21, "r²SCAN-D4": 8.23, "B2GP-PLYP-D3(BJ)": 8.46, "CCSD(T)": 8.41}, "agreement": "They agree on its sign, and span 0.27 eV (3% of ωB97M-V's).", "of_which_eV": {"zero-point": 0.0, "spin–orbit": -0.01}}, "the_ion's_relaxation_from_the_neutral's_structure_in_ωB97M-V_eV": -0.33, "the_orbital_that_is_emptied_in_ωB97M-V": {"percent_on": {"Ru 4d": 77, "C 2p": 8, "Cl 3p": 7, "Ru 5s": 6}, "rms_radius_Å": 1.4, "without_that_electron_it_is_a": "doublet"}}, "attachment": {"vertical_electron_affinity": {"eV": {"ωB97M-V": 0.71, "PBE0-D3(BJ)": 0.72, "r²SCAN-D4": 0.68, "B2GP-PLYP-D3(BJ)": 0.68, "CCSD(T)": 0.68}, "agreement": "They agree on its sign, and span 0.04 eV (6% of ωB97M-V's).", "of_which_eV": {"spin–orbit": 0.05}}, "adiabatic_electron_affinity": {"eV": {"ωB97M-V": 1.72, "PBE0-D3(BJ)": 1.65, "r²SCAN-D4": 1.6, "B2GP-PLYP-D3(BJ)": 1.59, "CCSD(T)": 1.6}, "agreement": "They agree on its sign, and span 0.13 eV (8% of ωB97M-V's).", "of_which_eV": {"zero-point": 0.08, "spin–orbit": 0.01}}, "anion's_vertical_detachment_energy": {"eV": {"ωB97M-V": 2.86, "PBE0-D3(BJ)": 2.84, "r²SCAN-D4": 2.86, "B2GP-PLYP-D3(BJ)": 3.12, "CCSD(T)": 2.99}, "agreement": "They agree on its sign, and span 0.28 eV (10% of ωB97M-V's).", "of_which_eV": {"spin–orbit": -0.01}}, "the_ion's_relaxation_from_the_neutral's_structure_in_ωB97M-V_eV": -0.96, "the_extra_electron's_orbital_in_the_relaxed_anion_in_ωB97M-V": {"percent_on": {"Ru 4d": 79, "Cl 3p": 7, "C 2p": 7}, "rms_radius_Å": 1.5, "without_that_electron_it_is_a": "triplet"}}, "breaking": {"a_threshold_is": "The least energy that an electron has to bring, for two parts at rest in their lowest forms. An ion can appear later than that, since no barrier or rate of breaking is calculated, and attachment happens only at the molecule's resonances, which aren't calculated either. A negative threshold means that the step gives out energy. To break a bond into neutrals or an ion pair, an electron usually has to excite the molecule first, which can take several eV more than the energy given. Only the breaks that are listed were calculated, and another, such as one within a ligand or the loss of H2 or HX, may need less.", "breaks": [{"parts": [{"species": "RuCl(CO)", "name": "carbonylchlororuthenium", "spins": {"RuCl(CO)": "quartet", "RuCl(CO)⁺": "triplet", "RuCl(CO)⁻": "triplet"}, "in_ωB97M-V_eV": {"adiabatic ionisation energy": 8.45, "adiabatic electron affinity": 2.43}}, {"species": "allyl", "name": "allyl radical", "spins": {"allyl": "doublet", "allyl⁺": "singlet", "allyl⁻": "singlet"}, "in_ωB97M-V_eV": {"adiabatic ionisation energy": 8.01, "adiabatic electron affinity": 0.49}}], "thresholds": [{"bond dissociation energy at 0 K": "Ru(allyl)Cl(CO) → RuCl(CO) + allyl", "eV": {"ωB97M-V": 3.16, "PBE0-D3(BJ)": 3.19, "r²SCAN-D4": 3.33, "B2GP-PLYP-D3(BJ)": 3.68, "CCSD(T)": 3.49}, "agreement": "They agree on its sign, and span 0.52 eV (16% of ωB97M-V's).", "of_which_eV": {"zero-point": -0.19, "spin–orbit": -0.02}}, {"dissociative ionisation": "e⁻ + Ru(allyl)Cl(CO) → RuCl(CO)⁺ + allyl + 2 e⁻", "eV": {"ωB97M-V": 11.61, "PBE0-D3(BJ)": 11.74, "r²SCAN-D4": 11.84, "B2GP-PLYP-D3(BJ)": 12.29, "CCSD(T)": 12.12}, "agreement": "They agree on its sign, and span 0.68 eV (6% of ωB97M-V's).", "of_which_eV": {"zero-point": -0.17, "spin–orbit": -0.02}, "dissociation_energy_of_Ru(allyl)Cl(CO)⁺_into_these_in_ωB97M-V_eV": 3.42}, {"dissociative ionisation": "e⁻ + Ru(allyl)Cl(CO) → RuCl(CO) + allyl⁺ + 2 e⁻", "eV": {"ωB97M-V": 11.17, "PBE0-D3(BJ)": 11.37, "r²SCAN-D4": 11.64, "B2GP-PLYP-D3(BJ)": 11.65, "CCSD(T)": 11.58}, "agreement": "They agree on its sign, and span 0.48 eV (4% of ωB97M-V's).", "of_which_eV": {"zero-point": -0.13, "spin–orbit": -0.02}, "dissociation_energy_of_Ru(allyl)Cl(CO)⁺_into_these_in_ωB97M-V_eV": 2.98}, {"dissociative attachment": "e⁻ + Ru(allyl)Cl(CO) → RuCl(CO)⁻ + allyl", "eV": {"ωB97M-V": 0.74, "PBE0-D3(BJ)": 0.74, "r²SCAN-D4": 0.75, "B2GP-PLYP-D3(BJ)": 0.98, "CCSD(T)": 0.97}, "agreement": "They agree on its sign, and span 0.24 eV (32% of ωB97M-V's).", "of_which_eV": {"zero-point": -0.19, "spin–orbit": -0.03}, "dissociation_energy_of_Ru(allyl)Cl(CO)⁻_into_these_in_ωB97M-V_eV": 2.45}, {"dissociative attachment": "e⁻ + Ru(allyl)Cl(CO) → RuCl(CO) + allyl⁻", "eV": {"ωB97M-V": 2.68, "PBE0-D3(BJ)": 2.79, "r²SCAN-D4": 3.0, "B2GP-PLYP-D3(BJ)": 3.21, "CCSD(T)": 3.02}, "agreement": "They agree on its sign, and span 0.53 eV (20% of ωB97M-V's).", "of_which_eV": {"zero-point": -0.27, "spin–orbit": -0.02}, "dissociation_energy_of_Ru(allyl)Cl(CO)⁻_into_these_in_ωB97M-V_eV": 4.39}, {"ion pair": "e⁻ + Ru(allyl)Cl(CO) → RuCl(CO)⁻ + allyl⁺ + e⁻", "eV": {"ωB97M-V": 8.75, "PBE0-D3(BJ)": 8.92, "r²SCAN-D4": 9.06, "B2GP-PLYP-D3(BJ)": 8.96, "CCSD(T)": 9.05}, "agreement": "They agree on its sign, and span 0.31 eV (4% of ωB97M-V's).", "of_which_eV": {"zero-point": -0.12, "spin–orbit": -0.03}}]}, {"parts": [{"species": "Ru(allyl)(CO)", "name": "(allyl)(carbonyl)ruthenium", "spins": {"Ru(allyl)(CO)": "doublet", "Ru(allyl)(CO)⁺": "singlet", "Ru(allyl)(CO)⁻": "singlet"}, "in_ωB97M-V_eV": {"adiabatic ionisation energy": 6.96, "adiabatic electron affinity": 0.83}}, {"species": "Cl", "name": "chlorine atom", "spins": {"Cl": "doublet", "Cl⁺": "triplet", "Cl⁻": "singlet"}, "in_ωB97M-V_eV": {"adiabatic ionisation energy": 12.99, "adiabatic electron affinity": 3.59}}], "thresholds": [{"bond dissociation energy at 0 K": "Ru(allyl)Cl(CO) → Ru(allyl)(CO) + Cl", "eV": {"ωB97M-V": 3.89, "PBE0-D3(BJ)": 3.97, "r²SCAN-D4": 4.17, "B2GP-PLYP-D3(BJ)": 4.12, "CCSD(T)": 4.11}, "agreement": "They agree on its sign, and span 0.28 eV (7% of ωB97M-V's).", "of_which_eV": {"zero-point": -0.08, "spin–orbit": -0.05}}, {"dissociative ionisation": "e⁻ + Ru(allyl)Cl(CO) → Ru(allyl)(CO)⁺ + Cl + 2 e⁻", "eV": {"ωB97M-V": 10.86, "PBE0-D3(BJ)": 10.98, "r²SCAN-D4": 11.18, "B2GP-PLYP-D3(BJ)": 11.08, "CCSD(T)": 11.03}, "agreement": "They agree on its sign, and span 0.32 eV (3% of ωB97M-V's).", "of_which_eV": {"zero-point": -0.03, "spin–orbit": -0.04}, "dissociation_energy_of_Ru(allyl)Cl(CO)⁺_into_these_in_ωB97M-V_eV": 2.66}, {"dissociative ionisation": "e⁻ + Ru(allyl)Cl(CO) → Ru(allyl)(CO) + Cl⁺ + 2 e⁻", "eV": {"ωB97M-V": 16.88, "PBE0-D3(BJ)": 16.94, "r²SCAN-D4": 17.19, "B2GP-PLYP-D3(BJ)": 17.0, "CCSD(T)": 17.02}, "agreement": "They agree on its sign, and span 0.31 eV (2% of ωB97M-V's).", "of_which_eV": {"zero-point": -0.08, "spin–orbit": -0.02}, "dissociation_energy_of_Ru(allyl)Cl(CO)⁺_into_these_in_ωB97M-V_eV": 8.69}, {"dissociative attachment": "e⁻ + Ru(allyl)Cl(CO) → Ru(allyl)(CO)⁻ + Cl", "eV": {"ωB97M-V": 3.06, "PBE0-D3(BJ)": 3.03, "r²SCAN-D4": 3.09, "B2GP-PLYP-D3(BJ)": 2.7, "CCSD(T)": 2.85}, "agreement": "They agree on its sign, and span 0.39 eV (13% of ωB97M-V's).", "of_which_eV": {"zero-point": -0.13, "spin–orbit": -0.04}, "dissociation_energy_of_Ru(allyl)Cl(CO)⁻_into_these_in_ωB97M-V_eV": 4.78}, {"dissociative attachment": "e⁻ + Ru(allyl)Cl(CO) → Ru(allyl)(CO) + Cl⁻", "eV": {"ωB97M-V": 0.31, "PBE0-D3(BJ)": 0.45, "r²SCAN-D4": 0.59, "B2GP-PLYP-D3(BJ)": 0.61, "CCSD(T)": 0.59}, "agreement": "They agree on its sign, and span 0.30 eV (97% of ωB97M-V's).", "of_which_eV": {"zero-point": -0.08, "spin–orbit": -0.01}, "dissociation_energy_of_Ru(allyl)Cl(CO)⁻_into_these_in_ωB97M-V_eV": 2.02}, {"ion pair": "e⁻ + Ru(allyl)Cl(CO) → Ru(allyl)(CO)⁺ + Cl⁻ + e⁻", "eV": {"ωB97M-V": 7.27, "PBE0-D3(BJ)": 7.46, "r²SCAN-D4": 7.61, "B2GP-PLYP-D3(BJ)": 7.57, "CCSD(T)": 7.51}, "agreement": "They agree on its sign, and span 0.34 eV (5% of ωB97M-V's).", "of_which_eV": {"zero-point": -0.03, "spin–orbit": 0.0}}]}, {"parts": [{"species": "Ru(allyl)Cl", "name": "(allyl)chlororuthenium", "spins": {"Ru(allyl)Cl": "triplet"}, "notes": ["Its ions weren't calculated here."]}, {"species": "CO", "name": "carbon monoxide", "spins": {"CO": "singlet", "CO⁺": "doublet"}, "in_ωB97M-V_eV": {"adiabatic ionisation energy": 14.21}, "notes": ["No form of CO⁻ was found that holds its electron and lies less than 1 eV above CO, in ωB97X-D3(BJ) and without zero-point energy."]}], "thresholds": [{"bond dissociation energy at 0 K": "Ru(allyl)Cl(CO) → Ru(allyl)Cl + CO", "eV": {"ωB97M-V": 1.75, "PBE0-D3(BJ)": 2.09, "r²SCAN-D4": 2.35, "B2GP-PLYP-D3(BJ)": 2.35, "CCSD(T)": 2.09}, "agreement": "They agree on its sign, and span 0.60 eV (34% of ωB97M-V's).", "of_which_eV": {"zero-point": -0.13, "spin–orbit": -0.02}}, {"dissociative ionisation": "e⁻ + Ru(allyl)Cl(CO) → Ru(allyl)Cl + CO⁺ + 2 e⁻", "eV": {"ωB97M-V": 15.96, "PBE0-D3(BJ)": 16.07, "r²SCAN-D4": 16.18, "B2GP-PLYP-D3(BJ)": 16.37, "CCSD(T)": 16.09}, "agreement": "They agree on its sign, and span 0.41 eV (3% of ωB97M-V's).", "of_which_eV": {"zero-point": -0.13, "spin–orbit": -0.02}, "dissociation_energy_of_Ru(allyl)Cl(CO)⁺_into_these_in_ωB97M-V_eV": 7.77}]}], "notes": ["Some or all of the channels that give an ion of Ru(allyl)Cl are missing here, and they may need much less than those given."]}, "structures": [{"species": "Ru(allyl)Cl(CO)", "spin": "singlet", "spins_relaxed": ["singlet", "triplet", "quintet"], "starts_relaxed": {"by the learned potential": 54, "by DFT": 5}, "in_ωB97X-D3(BJ)": {"parts": [{"part": "Ru", "count": 1, "Hirshfeld_charge_e": 0.39}, {"part": "allyl", "count": 1, "distances_Å": {"Ru–C": [2.1, 2.102, 2.138]}, "Hirshfeld_charge_e": -0.03}, {"part": "Cl", "count": 1, "distances_Å": {"Ru–Cl": 2.257}, "Hirshfeld_charge_e": -0.3}, {"part": "CO", "count": 1, "distances_Å": {"Ru–C": 1.788}, "Hirshfeld_charge_e": -0.06}], "angles_degrees": {"C–Ru–Cl": [104], "C–Ru–allyl": [95], "Cl–Ru–allyl": [160]}, "zero_point_energy_eV": 2.232, "atoms_Å": "Ru 0.000 0.000 0.000; C 1.309 -1.038 1.275; C 1.642 -1.367 -0.061; C 1.844 -0.293 -0.960; H 0.949 -1.812 1.942; H 1.838 -0.221 1.768; H 1.445 -2.364 -0.440; H 1.899 -0.490 -2.024; H 2.413 0.577 -0.628; Cl -1.516 1.662 0.174; C -0.923 -1.371 -0.681; O -1.495 -2.263 -1.118"}}, {"species": "Ru(allyl)Cl(CO)⁺", "spin": "doublet", "⟨S²⟩_in_ωB97M-V": 0.76, "spins_relaxed": ["doublet", "quartet"], "starts_relaxed": {"by the learned potential": 32, "by DFT": 3}, "in_ωB97X-D3(BJ)": {"parts": [{"part": "Ru", "count": 1, "Hirshfeld_charge_e": 0.62, "Hirshfeld_spin": 0.86}, {"part": "allyl", "count": 1, "distances_Å": {"Ru–C": [2.098, 2.211, 2.225]}, "Hirshfeld_charge_e": 0.34, "Hirshfeld_spin": 0.02}, {"part": "Cl", "count": 1, "distances_Å": {"Ru–Cl": 2.191}, "Hirshfeld_charge_e": -0.1, "Hirshfeld_spin": 0.12}, {"part": "CO", "count": 1, "distances_Å": {"Ru–C": 1.85}, "Hirshfeld_charge_e": 0.14, "Hirshfeld_spin": 0.0}], "angles_degrees": {"C–Ru–Cl": [92], "C–Ru–allyl": [98], "Cl–Ru–allyl": [153]}, "zero_point_energy_eV": 2.235, "atoms_Å": "Ru 0.000 0.000 0.000; C 1.902 -0.897 0.726; C 1.850 -1.020 -0.653; C 1.580 0.191 -1.367; H 1.859 -1.770 1.370; H 2.277 0.022 1.179; H 1.746 -1.988 -1.131; H 1.336 0.144 -2.422; H 2.072 1.110 -1.047; Cl -1.617 1.478 0.045; C -0.917 -1.075 -1.195; O -1.460 -1.721 -1.940"}}, {"species": "Ru(allyl)Cl(CO)⁻", "spin": "doublet", "⟨S²⟩_in_ωB97M-V": 0.76, "spins_relaxed": ["doublet", "quartet"], "starts_relaxed": {"by the learned potential": 28, "by DFT": 4}, "in_ωB97X-D3(BJ)": {"parts": [{"part": "Ru", "count": 1, "Hirshfeld_charge_e": 0.24, "Hirshfeld_spin": 0.99}, {"part": "allyl", "count": 1, "distances_Å": {"Ru–C": [2.114, 2.129, 2.227]}, "Hirshfeld_charge_e": -0.43, "Hirshfeld_spin": 0.02}, {"part": "Cl", "count": 1, "distances_Å": {"Ru–Cl": 2.422}, "Hirshfeld_charge_e": -0.51, "Hirshfeld_spin": 0.01}, {"part": "CO", "count": 1, "distances_Å": {"Ru–C": 1.844}, "Hirshfeld_charge_e": -0.3, "Hirshfeld_spin": -0.02}], "angles_degrees": {"C–Ru–Cl": [99], "C–Ru–allyl": [128], "Cl–Ru–allyl": [132]}, "zero_point_energy_eV": 2.153, "atoms_Å": "Ru 0.000 0.000 0.000; C -0.116 -1.154 -1.901; C -1.297 -0.431 -1.612; C -1.216 0.980 -1.447; H -0.137 -2.238 -1.900; H 0.651 -0.701 -2.527; H -2.209 -0.955 -1.333; H -2.109 1.530 -1.165; H -0.530 1.537 -2.089; Cl 1.724 -1.308 1.087; C -0.410 1.161 1.373; O -0.784 1.911 2.180"}}], "notes_on_the_results": {"doubts": ["ωB97M-V is 0.51 eV from CCSD(T) for e⁻ + Ru(allyl)Cl(CO) → RuCl(CO)⁺ + allyl + 2 e⁻ (and over 0.35 eV for 1 more threshold), so the main value is unsure.", "CCSD(T) is unsure, since its triples move it by 0.75 eV for Ru(allyl)Cl(CO) → RuCl(CO) + allyl (and over 0.6 eV for 3 more thresholds).", "The doublet of RuCl(CO) lies too close to its quartet to be sure of its spin.", "The triplet of Ru(allyl)(CO)⁻ lies too close to its singlet to be sure of its spin."]}, "run_times": ["search over shapes, conformers and spins, with the learned potential OrbMol-v2, 3 runs (4 to 12 atoms): 34 to 40 s each on 4 vCPUs (AMD EPYC, Intel Xeon).", "ωB97X-D3(BJ) relaxations of a neutral species, with its vibrations, and its single points in four functionals and with spin–orbit coupling, and its ions at that structure, its Hartree–Fock orbitals and its dipole in small fields, in PySCF, 2 runs (11 to 12 atoms): 1,178 to 1,443 s each on 8 vCPUs (AMD EPYC, Intel Xeon).", "CCSD(T) in a quadruple-zeta basis, in PySCF, 6 runs (12 atoms): 419 to 8,126 s each on 32 vCPUs (AMD EPYC).", "search over the ions' shapes, conformers and spins, with the learned potential OrbMol-v2, 4 runs (4 to 12 atoms): 28 to 87 s each on 4 vCPUs (AMD EPYC).", "ωB97X-D3(BJ) relaxations of a cation, with its vibrations, and its single points in four functionals and with spin–orbit coupling, in PySCF, 2 runs (11 to 12 atoms): 1,144 to 1,278 s each on 8 vCPUs (AMD EPYC).", "ωB97X-D3(BJ) relaxations of an anion, with its vibrations, and its single points in four functionals and with spin–orbit coupling, in PySCF, 2 runs (11 to 12 atoms): 1,727 to 3,254 s each on 8 vCPUs (AMD EPYC).", "ωB97X-D3(BJ) relaxations of a neutral species, with its vibrations, and its single points in four functionals and with spin–orbit coupling, and its ions at that structure, its Hartree–Fock orbitals and its dipole in small fields, in PySCF, 4 runs (1 to 8 atoms): 20 to 1,563 s each on 4 vCPUs (AMD EPYC).", "CCSD(T) in a quadruple-zeta basis, in PySCF, 13 runs (4 to 11 atoms): 308 to 2,941 s each on 16 vCPUs (AMD EPYC, Intel Xeon).", "ωB97X-D3(BJ) relaxations of a cation, with its vibrations, and its single points in four functionals and with spin–orbit coupling, in PySCF, 4 runs (1 to 8 atoms): 14 to 611 s each on 4 vCPUs (AMD EPYC).", "ωB97X-D3(BJ) relaxations of an anion, with its vibrations, and its single points in four functionals and with spin–orbit coupling, in PySCF, 3 runs (1 to 8 atoms): 13 to 885 s each on 4 vCPUs (AMD EPYC).", "CCSD(T) in a quadruple-zeta basis, in PySCF, 8 runs (1 to 8 atoms): 6 to 119 s each on 4 vCPUs (AMD EPYC).", "ωB97X-D3(BJ) relaxations of a neutral species, with its vibrations, and its single points in four functionals and with spin–orbit coupling, in PySCF (10 atoms): 919 s on 8 vCPUs (Intel Xeon).", "ωB97X-D3(BJ) relaxations of an anion, in PySCF (2 atoms): 14 s on 4 vCPUs (AMD EPYC)."]}